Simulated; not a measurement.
{"material": "amorphous SiO₂/largely crystalline HfO₂ with an oxide layer of 75% Pm and 25% Lu", "family": "dipole layers between amorphous silica and largely crystalline hafnia", "design": {"dopant": "Pm", "codopant": "Lu", "share": 25}, "added_cations_1e14_per_cm2": {"Lu": 1.81, "Pm": 5.44}, "method": "Learned potentials made this structure. NEP89 quenched the two films, and PET-MAD relaxed them, and then, with every mass set to 25 u, melted the middle of the stack at 5000 K, held it at 3200 K for 4.5 ps, cooled it to 1400 K in 9 ps and then to 100 K, and relaxed it. r²SCAN in our DFT code at 500 eV (PAW, Γ point, dipole correction) then relaxed it for up to 12 steps, towards 0.12 eV/Å. Atoms tagged 0 stayed where the potentials put them, and those tagged 2 moved as one body. The undoped stacks' and crystalline oxides' values were calculated beforehand in our DFT code, with the same PAW files. A threshold shift is the vacuum step of a blank, which is the same stack with a layer of HfO₂, less this stack's. The learned potential is poor for open 4f shells, so it melted La in place of Pm, and only the DFT relaxation tells the two apart. There Pm is trivalent, with its 4f electrons held in the core, so their levels are left out of the gap.", "check_against_measurements": "This method missed its check: for six elements, differences between mean shifts were 0.32 V off, where 0.25 was allowed and predicting no change gives 0.44. That supports a large change's direction, and not its size. The other quantities are unchecked. No measured shift was compared for Lu. No measured shift was compared for Pm.", "limits": "There is no silicon channel, gate metal or fixed charge, and the layer was put at the interface by hand. The potentials have no explicit long-range electrostatics. PET-MAD's energies favour large dipoles more than r²SCAN's do, so it probably exaggerates differences between layers. The slab's free faces can set its gap. The melt's height is fixed by an assumed volume for each oxide, which the added thickness mostly repeats.", "note": "This is one small glass. Its step scatters from glass to glass by 0.6 to 1.2 V, depending on the layer, so only the mean of many is a prediction. A state's shares are as our DFT code divides it among the atoms, and another division would give other shares.", "caution": "Some of these results are doubtful; see the notes after them.", "zero_of_the_shifts": "The blank only adds HfO₂ to HfO₂, which should shift nothing, yet its vacuum step lies 0.26 ± 0.05 V from that of the stack with no layer, for an unknown cause. So the zero of these shifts is unsure by about that much, and those from the blank were mostly more negative than the measured ones.", "threshold_shift_of_all_cells_V": {"mean": -0.465, "standard_error": 0.071, "cells": 128, "mean_from_the_stack_with_no_layer": -0.201}, "r2SCAN": {"vacuum_step_hafnia_less_silica_eV": -1.732, "slab_gap_eV": 3.878, "highest_filled_state_shares": {"O": 0.95, "Si": 0.03, "Hf": 0.0, "Pm": 0.02, "Lu": 0.0}, "lowest_empty_state_shares": {"O": 0.39, "Si": 0.0, "Hf": 0.61, "Pm": 0.0, "Lu": 0.0}, "threshold_shift_V": 0.367, "largest_force_left_eV_per_angstrom": 0.333, "dopants": {"Lu": {"effective_coordination_number": 5.95, "oxygen_bond_angstrom": 2.245, "share_of_its_oxygens_on_Si": 0.64, "share_of_its_oxygens_on_Hf": 0.5}, "Pm": {"effective_coordination_number": 5.56, "oxygen_bond_angstrom": 2.364, "share_of_its_oxygens_on_Si": 0.5, "share_of_its_oxygens_on_Hf": 0.54}}, "Si_O_Si_bridges": 38, "oxygens_on_one_Si": 20, "O_O_bonds": 0}, "structure_from_the_learned_potentials": {"cell_angstrom": [10.5, 10.5, 29.0], "elements": "O O O O O Si Si O Si Si Si Si O O O O O O Si O O O Si O Si Si O Si Si O O O O O O Si O O O O Si O O O O Si Si Si O O O Si Si Si O O O O O O O Si O O O Si O O Si Si O O Hf O O O Hf Hf O O O O Hf O O Hf O O Hf O Hf O O O Hf O O O O O Hf Hf O O O O O O O Hf O O O O O O O Hf Hf Hf Hf O O O O O Hf O O Hf Hf O O Hf Hf O O Hf Hf O Hf Hf O O O O O Pm Lu Pm O O Pm O O O Pm O O O O Pm Lu Pm", "tags": "00011101110100101100001110110011101000110001010010101100001001111000111112211211212111211122221112222112222221121112112221112222221211211211122111111111111111111111", "positions_angstrom": [[0.65, 7.372, 8.475], [7.923, 1.244, 8.704], [8.606, 9.774, 5.69], [2.068, 9.676, 13.163], [3.73, 4.433, 16.424], [7.796, 6.141, 9.827], [7.054, 9.508, 6.133], [6.808, 6.55, 11.011], [8.319, 2.983, 9.154], [3.236, 5.259, 12.045], [3.577, 5.791, 7.066], [3.905, 8.361, 15.766], [9.646, 9.429, 7.998], [1.666, 3.479, 5.138], [9.075, 7.204, 9.922], [0.365, 2.667, 7.237], [9.553, 4.607, 14.55], [1.923, 5.356, 10.96], [6.63, 6.561, 6.868], [2.725, 1.775, 6.76], [2.504, 6.864, 6.466], [7.392, 6.573, 8.313], [9.867, 6.256, 14.872], [1.03, 1.541, 11.258], [8.526, 10.248, 13.103], [6.426, 0.661, 8.441], [4.809, 1.085, 12.552], [9.974, 1.902, 11.623], [10.016, 9.482, 6.43], [9.395, 3.806, 5.366], [9.496, 2.644, 10.253], [7.915, 4.46, 9.904], [4.646, 9.146, 11.351], [0.58, 0.2, 6.247], [5.678, 0.612, 9.877], [1.262, 1.297, 7.25], [8.175, 3.65, 7.679], [7.003, 2.709, 5.439], [8.993, 0.659, 11.83], [4.121, 4.5, 10.84], [0.353, 3.848, 6.09], [1.536, 0.612, 8.678], [5.041, 6.431, 7.157], [8.37, 6.719, 15.131], [3.737, 4.37, 6.32], [4.75, 5.64, 16.654], [5.783, 1.675, 5.749], [3.136, 2.977, 5.755], [8.379, 0.803, 14.368], [4.432, 2.27, 5.022], [1.331, 8.864, 18.791], [7.929, 3.869, 6.092], [2.816, 4.533, 9.826], [2.031, 1.469, 9.974], [6.676, 9.743, 7.706], [6.801, 7.912, 5.964], [5.627, 1.62, 7.383], [6.175, 0.134, 5.307], [3.687, 6.751, 12.42], [0.434, 5.36, 6.707], [0.163, 8.031, 6.013], [10.061, 8.332, 9.23], [3.201, 0.566, 10.596], [2.948, 4.39, 13.35], [8.699, 1.079, 18.177], [0.928, 6.899, 6.92], [2.892, 5.455, 8.497], [7.207, 5.324, 5.982], [4.74, 0.25, 11.168], [10.309, 3.133, 14.689], [2.379, 2.995, 9.514], [1.359, 3.339, 15.073], [10.258, 2.546, 18.704], [1.549, 0.099, 21.965], [10.294, 8.204, 23.976], [7.393, 10.013, 16.42], [5.068, 0.132, 19.856], [3.296, 1.515, 22.449], [1.701, 6.43, 18.278], [10.276, 1.03, 20.294], [6.798, 0.145, 23.92], [0.551, 0.474, 15.087], [10.294, 6.764, 22.452], [3.315, 6.612, 20.354], [4.428, 8.673, 17.288], [8.666, 5.318, 19.815], [5.045, 7.878, 22.162], [5.169, 1.11, 18.122], [1.689, 0.061, 19.838], [4.87, 9.0, 14.679], [5.046, 9.352, 23.55], [8.557, 5.35, 21.966], [3.296, 0.146, 23.922], [8.543, 7.876, 22.164], [0.787, 9.069, 14.554], [4.046, 6.685, 15.568], [6.85, 2.773, 16.295], [6.792, 8.204, 23.978], [5.045, 2.63, 22.158], [6.797, 5.394, 23.921], [5.046, 4.101, 23.549], [1.514, 5.024, 19.767], [6.307, 5.674, 16.393], [10.299, 5.395, 23.926], [3.296, 5.396, 23.924], [3.297, 8.206, 23.976], [8.557, 0.098, 21.966], [1.548, 5.348, 21.966], [10.298, 0.144, 23.924], [10.435, 7.54, 17.919], [10.277, 3.891, 20.223], [8.546, 2.627, 22.163], [3.251, 4.05, 19.783], [6.594, 9.358, 19.497], [3.515, 9.343, 19.911], [1.545, 7.877, 22.165], [9.588, 9.113, 13.465], [3.126, 7.811, 18.704], [3.294, 6.766, 22.451], [6.793, 6.765, 22.452], [1.546, 9.351, 23.551], [4.594, 6.282, 18.167], [9.591, 2.535, 16.046], [7.03, 9.704, 12.917], [5.051, 0.102, 21.965], [10.298, 2.954, 23.973], [8.546, 9.35, 23.551], [6.794, 2.956, 23.975], [1.549, 2.627, 22.162], [1.548, 4.1, 23.551], [8.394, 10.339, 19.853], [3.298, 2.955, 23.975], [6.853, 1.338, 20.276], [4.912, 5.173, 19.899], [6.795, 1.517, 22.45], [10.296, 6.501, 20.18], [0.598, 6.837, 13.97], [8.549, 4.1, 23.55], [9.242, 0.365, 16.151], [8.471, 3.714, 18.431], [6.829, 2.288, 18.168], [10.297, 1.514, 22.449], [5.047, 5.351, 21.964], [1.278, 1.165, 18.227], [10.211, 2.597, 13.114], [2.308, 8.452, 15.818], [10.046, 8.909, 16.415], [2.296, 8.459, 11.293], [8.123, 4.609, 16.378], [5.915, 0.669, 14.8], [5.792, 3.793, 18.847], [0.204, 6.099, 16.287], [7.056, 8.059, 17.46], [1.171, 3.802, 18.116], [6.822, 6.158, 20.267], [8.688, 6.312, 18.016], [3.181, 2.458, 17.563], [3.276, 1.295, 20.28], [0.342, 9.069, 10.405], [9.1, 8.804, 18.921], [3.786, 1.462, 15.45], [5.948, 7.685, 12.696], [2.153, 5.354, 15.142], [2.534, 1.58, 13.666]]}, "structure_after_r2SCAN": {"cell_angstrom": [10.5, 10.5, 29.0], "elements": "O O O O O Si Si O Si Si Si Si O O O O O O Si O O O Si O Si Si O Si Si O O O O O O Si O O O O Si O O O O Si Si Si O O O Si Si Si O O O O O O O Si O O O Si O O Si Si O O Hf O O O Hf Hf O O O O Hf O O Hf O O Hf O Hf O O O Hf O O O O O Hf Hf O O O O O O O Hf O O O O O O O Hf Hf Hf Hf O O O O O Hf O O Hf Hf O O Hf Hf O O Hf Hf O Hf Hf O O O O O Pm Lu Pm O O Pm O O O Pm O O O O Pm Lu Pm", "tags": "00011101110100101100001110110011101000110001010010101100001001111000111112211211212111211122221112222112222221121112112221112222221211211211122111111111111111111111", "positions_angstrom": [[0.65, 7.372, 8.475], [7.923, 1.244, 8.704], [8.606, 9.774, 5.69], [2.049, 9.406, 12.754], [3.976, 3.993, 16.234], [7.842, 6.058, 9.798], [7.054, 9.508, 6.133], [6.814, 6.389, 10.956], [8.361, 2.928, 9.098], [3.17, 5.243, 12.061], [3.577, 5.791, 7.066], [3.92, 8.032, 15.427], [9.646, 9.429, 7.998], [1.666, 3.479, 5.138], [9.084, 7.162, 9.902], [0.365, 2.667, 7.237], [9.55, 4.438, 14.24], [1.877, 5.413, 10.928], [6.63, 6.561, 6.868], [2.725, 1.775, 6.76], [2.504, 6.864, 6.466], [7.392, 6.573, 8.313], [9.823, 6.118, 14.402], [1.067, 1.464, 11.244], [8.333, 10.227, 12.752], [6.426, 0.661, 8.441], [4.75, 0.794, 12.526], [9.957, 1.715, 11.353], [10.016, 9.482, 6.43], [9.395, 3.806, 5.366], [9.653, 2.534, 10.006], [8.023, 4.383, 9.905], [4.486, 9.034, 10.976], [0.58, 0.2, 6.247], [5.752, 0.593, 9.894], [1.262, 1.297, 7.25], [8.175, 3.65, 7.679], [7.003, 2.709, 5.439], [9.026, 0.417, 11.451], [4.024, 4.426, 10.863], [0.353, 3.848, 6.09], [1.536, 0.612, 8.678], [5.041, 6.431, 7.157], [8.371, 6.552, 14.891], [3.737, 4.37, 6.32], [4.849, 5.314, 16.267], [5.783, 1.675, 5.749], [3.136, 2.977, 5.755], [8.087, 0.863, 13.924], [4.432, 2.27, 5.022], [1.518, 8.452, 18.312], [7.929, 3.869, 6.092], [2.757, 4.538, 9.825], [2.032, 1.504, 9.935], [6.676, 9.743, 7.706], [6.801, 7.912, 5.964], [5.627, 1.62, 7.383], [6.175, 0.134, 5.307], [3.652, 6.759, 12.253], [0.434, 5.36, 6.707], [0.163, 8.031, 6.013], [10.036, 8.324, 9.229], [3.289, 0.736, 10.489], [2.943, 4.469, 13.401], [8.883, 0.626, 17.625], [0.928, 6.899, 6.92], [2.892, 5.455, 8.497], [7.207, 5.324, 5.982], [4.71, 0.141, 11.051], [10.238, 2.917, 14.265], [2.252, 3.043, 9.464], [1.304, 2.959, 14.494], [10.462, 2.138, 17.946], [1.734, -0.457, 21.444], [10.478, 7.648, 23.454], [7.41, 9.645, 15.896], [5.276, -0.469, 19.313], [3.481, 0.96, 21.927], [1.894, 6.004, 17.691], [10.444, 0.516, 19.76], [6.982, -0.41, 23.399], [0.61, 0.244, 14.662], [10.479, 6.208, 21.93], [3.426, 6.068, 19.859], [4.517, 8.327, 16.934], [8.849, 4.865, 19.282], [5.23, 7.323, 21.64], [5.37, 0.571, 17.609], [1.857, -0.353, 19.334], [4.966, 8.638, 14.396], [5.23, 8.796, 23.029], [8.741, 4.794, 21.444], [3.48, -0.41, 23.4], [8.727, 7.32, 21.642], [0.801, 8.766, 14.127], [3.923, 6.347, 15.388], [6.839, 2.403, 15.891], [6.976, 7.649, 23.457], [5.23, 2.074, 21.637], [6.982, 4.839, 23.399], [5.231, 3.546, 23.028], [1.67, 4.601, 19.201], [6.357, 5.402, 15.836], [10.483, 4.839, 23.404], [3.481, 4.841, 23.402], [3.481, 7.65, 23.455], [8.742, -0.457, 21.444], [1.733, 4.793, 21.445], [10.483, -0.412, 23.402], [10.601, 7.24, 17.402], [10.515, 3.389, 19.528], [8.731, 2.072, 21.642], [3.36, 3.59, 19.248], [6.801, 8.839, 18.897], [3.659, 8.838, 19.553], [1.73, 7.321, 21.644], [9.308, 9.247, 13.602], [3.298, 7.373, 18.293], [3.479, 6.211, 21.929], [6.978, 6.21, 21.93], [1.731, 8.796, 23.03], [4.879, 5.936, 17.795], [9.605, 2.294, 15.664], [6.902, 9.615, 12.44], [5.235, -0.453, 21.444], [10.482, 2.399, 23.451], [8.731, 8.794, 23.029], [6.979, 2.4, 23.453], [1.733, 2.071, 21.64], [1.733, 3.545, 23.029], [8.608, 9.888, 19.314], [3.483, 2.399, 23.454], [7.015, 0.787, 19.77], [5.083, 4.679, 19.401], [6.98, 0.962, 21.928], [10.511, 6.002, 19.702], [0.208, 6.908, 13.317], [8.734, 3.545, 23.029], [9.196, 0.019, 15.464], [8.522, 3.278, 17.981], [7.001, 1.795, 17.706], [10.482, 0.958, 21.928], [5.232, 4.796, 21.443], [1.546, 0.853, 17.774], [9.855, 2.479, 12.766], [2.355, 8.326, 15.374], [10.118, 8.644, 16.036], [2.29, 8.169, 10.937], [8.107, 4.257, 15.96], [5.832, 0.393, 14.589], [5.831, 3.183, 18.448], [0.371, 6.011, 15.693], [7.272, 7.64, 16.81], [1.347, 3.488, 17.336], [6.997, 5.6, 19.775], [8.862, 5.858, 17.509], [3.537, 2.024, 17.37], [3.499, 0.812, 19.742], [0.336, 9.046, 10.389], [9.254, 8.291, 18.492], [3.789, 1.153, 15.263], [5.781, 7.682, 12.331], [2.116, 4.711, 15.393], [2.496, 1.144, 13.51]]}, "notes_on_the_results": {"known_limit": "Where our DFT code holds a lanthanide's 4f shell in the core, it uses pslibrary's PAW files with an added f projector. That projector was set by agreement with VASP, so a repeat in VASP isn't wholly independent. "}, "run_times": ["melt and quench of 2 cells with the learned potential PET-MAD, 64 runs (164 atoms): 3,929 to 6,379 s each on 4 vCPUs (AMD EPYC).", "r²SCAN relaxation in our DFT code, 128 runs (164 atoms): 197 to 1,053 s each on 16 vCPUs (AMD EPYC, Intel Xeon).", "HSE06 single point in our DFT code, 4 runs (164 atoms): 778 to 956 s each on 16 vCPUs (AMD EPYC, Intel Xeon)."]}